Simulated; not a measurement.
{"formula": "GdTa6Cl18", "space_group": "R-3", "property": "relaxed structure and formation energy", "method": {"name": "r²SCAN+rVV10", "program": "dft"}, "notes": ["A learned potential took the relaxation's first steps, and DFT finished it. No distortion of lower symmetry was looked for, except any that an order of spins or orbitals brings, so the crystal may be unstable against one.", "The values with spin–orbit coupling rest on a further run, with no atom moved and the spins started along c. All the others leave it out.", "The hull is built from a list of measured and predicted phases of these elements, in the same method. Most of those were relaxed by a learned potential and then loosely by DFT, which in a few left the potential's cell as it was.", "In our tests the cohesive energies of 22 transition metals missed by 0.4 eV per atom on average, and a compound carries its elements' errors in proportion.", "A label such as Cl1 counts that element's sites, in the structure's order.", "The formation energy is relative to ferromagnetic hcp Gd, bcc Ta and Cl₂ molecules.", "Our list of phases has no other structure of this formula, so none was compared.", "r²SCAN+rVV10 can choose the wrong magnetic order, or give one to a crystal that really has none."], "caution": "Some of these results are doubtful; see the notes after them.", "values": {"formation_energy_eV_per_atom": -1.772, "energy_above_hull_meV_per_atom": 0, "cohesive_energy_eV_per_atom": 4.89, "band_gap_eV": 0.22, "gap_is_direct": false, "least_direct_gap_eV": 1.42, "density_g_per_cm3": 5.0, "volume_Å3_per_atom": 24.98, "magnetic_order": "ferromagnetic", "kind_of_order_is_decided_in_this_method": false, "net_moment_μB_per_formula_unit": 8.0, "formation_energy_with_spin_orbit_eV_per_atom": -1.769, "band_gap_with_spin_orbit_eV": 0.22, "dimensions_of_bonding": 3, "is_polar": false, "nearest_neighbours_Å": {"Ta–Cl": 2.44, "Gd–Cl": 2.67}, "neighbours": {"Gd": "6 Cl at 2.67 Å [GdCl₆ octahedron]", "Ta": "5 Cl (4 at 2.44 and 1 at 2.62 Å) and 4 Ta (2 at 2.90 and 2 at 2.91 Å)", "Cl1": "1 Ta at 2.62 Å and 1 Gd at 2.67 Å", "Cl2": "2 Ta at 2.44 Å (73° apart)", "Cl3": "2 Ta at 2.44 Å (73° apart)"}, "lowest_mixture_of_other_formulas": [{"formula": "Ta2Cl5", "space_group": "Ia-3d", "share_of_atoms": 0.84, "formation_energy_eV_per_atom": -1.591, "structure_is_from": "the Materials Project"}, {"formula": "GdCl3", "space_group": "P6_3/m", "share_of_atoms": 0.16, "formation_energy_eV_per_atom": -2.69, "structure_is_from": "the Materials Project"}], "energy_above_that_mixture_meV_per_atom": -5}, "structure": {"cell": {"a": 9.24, "c": 25.341}, "sites": [["Gd", "3a", 0, 0, 0], ["Ta", "18f", 0.0391, 0.1977, 0.5468], ["Cl", "18f", 0.033, 0.2515, 0.9393], ["Cl", "18f", 0.0569, 0.2472, 0.1672], ["Cl", "18f", 0.0457, 0.2324, 0.39]], "relaxed_in": "r²SCAN+rVV10", "before_relaxation": {"source": "a guess, made by putting other elements into another crystal's structure, and relaxing or resizing it with learned potentials", "space_group": "R-3", "cell": {"a": 9.621, "c": 25.778}, "sites": [["Gd", "3a", 0, 0, 0], ["Ta", "18f", 0.0465, 0.1927, 0.546], ["Cl", "18f", 0.0042, 0.2302, 0.9391], ["Cl", "18f", 0.0534, 0.2676, 0.167], ["Cl", "18f", 0.0544, 0.227, 0.3919]]}}, "notes_on_the_results": {"notes": ["Another state ties with parallel spins, which are shown by convention.", "Through its 6 Cl, Gd shares corners with 6 Ta. Through its 5 Cl, Ta shares corners with 1 Gd and 4 Ta (Ta–Cl–Ta 73°).", "The magnetic order is undecided, since the lowest states are too close to rank with confidence. The spins lie 9.2 Å or more apart and hardly couple, so they would be paramagnetic at all but the lowest temperatures.", "The band gap runs from the top of the valence bands at the zone-boundary point k = (0, 0, 1.5) in the majority spin to the bottom of the conduction bands at Γ in the other. The least direct gap within one spin lies at the zone-boundary point k = (0, 0, 1.5). Here k is in the reciprocal axes of the conventional cell.", "In r²SCAN+rVV10, a gap as narrow as this crystal's is often half the real one, or less."], "on_the_method": {"known_error": "On compounds with a large volume per atom in our tests, it missed measured formation enthalpies by 0.06 eV per atom and volumes by 1.7% on average. Its competing phases and elements may have used any of our builds. Put on one zero, their energies agreed within 0.13 meV per atom in nine of ten, but about one magnetic run in fifty ended in another state."}}, "run_times": {"relaxation_and_ground_state": ["The learned potential PET-OMat, first guess at the structure, which DFT may not use (25 atoms): 10 s on 4 vCPUs (AMD EPYC).", "r²SCAN+rVV10 single point, 9 runs (spin-polarised): from 9 s (25 atoms, 32 k-points, light settings) to 3.4 min (50 atoms, 32 k-points) on 16 vCPUs (Intel Xeon), summing to 7.8 min.", "r²SCAN+rVV10 relaxation (25 atoms, 3×3×3 k-mesh, spin-polarised, 6 steps): 30 s on 16 vCPUs (Intel Xeon).", "r²SCAN+rVV10 single point with band energies, 3 runs (25 atoms, spin-polarised): from 23 s (25 k-points, bands at 13 k-points) to 81 s (4×4×4 k-mesh, bands at 29 k-points) on 16 vCPUs (Intel Xeon), summing to 2.6 min.", "r²SCAN+rVV10+SOC single point with band energies (25 atoms, 25 k-points, bands at 13 k-points): 57 s on 16 vCPUs (Intel Xeon).", "Together these used 3.2 vCPU-hours."]}}